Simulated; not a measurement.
{"formula": "Ru2ZrAl", "space_group": "P4/mmm", "property": "relaxed structure and formation energy", "method": {"name": "r²SCAN", "program": "dft", "known_error": "On alloys and other crystals with few anions or none in our tests, it missed measured formation enthalpies by 0.05 eV per atom and volumes by 1.5% on average. Its competing phases and elements may have used any of our builds. Put on one zero, their energies agreed within 0.13 meV per atom in nine of ten, but about one magnetic run in fifty ended in another state."}, "notes": ["A learned potential took the relaxation's first steps, and DFT finished it. No distortion of lower symmetry was looked for, except any that an order of spins or orbitals brings, so the crystal may be unstable against one.", "The hull is built from a list of measured and predicted phases of these elements, in the same method. Most of those were relaxed by a learned potential and then loosely by DFT, which in a few left the potential's cell as it was.", "In our tests the cohesive energies of 22 transition metals missed by 0.4 eV per atom on average, and a compound carries its elements' errors in proportion.", "The states at the Fermi level are averaged over about 0.1 eV.", "The formation energy is relative to hcp Ru, ω-Zr (lower in r²SCAN than its usual form) and fcc Al."], "values": {"formation_energy_eV_per_atom": -0.711, "energy_above_hull_meV_per_atom": 29, "cohesive_energy_eV_per_atom": 6.18, "band_gap_eV": 0.0, "states_at_fermi_level_per_eV_per_atom": 0.47, "unenhanced_sommerfeld_coefficient_mJ_per_K2_per_mol_of_atoms": 1.1, "density_g_per_cm3": 8.67, "volume_Å3_per_atom": 15.35, "magnetic_order": "none", "dimensions_of_bonding": 3, "is_polar": false, "nearest_neighbours_Å": {"Ru–Al": 2.66, "Ru–Zr": 2.77}, "neighbours": {"Ru": "4 Al at 2.66 Å, 4 Zr at 2.77 Å and 5 Ru (1 at 2.88 and 4 at 3.16 Å)", "Zr": "8 Ru at 2.77 Å, 2 Al at 3.08 Å and 4 Zr at 3.16 Å", "Al": "8 Ru at 2.66 Å and 2 Zr at 3.08 Å"}, "shortest_distances_of_other_pairs_Å": {"Al–Al": 3.16}, "lowest_mixture_of_other_formulas": [{"formula": "ZrRu4Al3", "space_group": "P4/mmm", "share_of_atoms": 0.5, "formation_energy_eV_per_atom": -0.73, "structure_is_from": "Alexandria"}, {"formula": "Zr3Ru4Al", "space_group": "R-3m", "share_of_atoms": 0.5, "formation_energy_eV_per_atom": -0.751, "structure_is_by_analogy": true}], "energy_above_that_mixture_meV_per_atom": 29}, "structure": {"cell": {"a": 3.158, "c": 6.157}, "sites": [["Ru", "2g", 0, 0, 0.266], ["Zr", "1c", 0.5, 0.5, 0], ["Al", "1d", 0.5, 0.5, 0.5]], "relaxed_in": "r²SCAN", "before_relaxation": {"source": "a calculated one from the Open Quantum Materials Database", "space_group": "P4/mmm", "cell": {"a": 3.18, "c": 6.192}, "sites": [["Ru", "2g", 0, 0, 0.2663], ["Zr", "1c", 0.5, 0.5, 0], ["Al", "1d", 0.5, 0.5, 0.5]]}}, "notes_on_the_results": {"notes": ["Another structure of this formula, one from the Materials Project in space group Fm-3m, lies 26 meV per atom below the crystal. That structure has a formation energy of −0.737 eV per atom and 15.3 Å³ per atom, and is listed with 4 atoms in its primitive cell. On its own mesh of k-points, that structure's gap is zero in r²SCAN.", "No lower state came from starting with parallel spins."]}, "run_times": {"relaxation_and_ground_state": ["The learned potential PET-MAD, first guess at the structure, which DFT may not use (4 atoms): 12 s on 4 vCPUs (AMD EPYC).", "r²SCAN single point, 4 runs (4 atoms): from 6 s (512 k-points, light settings) to 14 s (512 k-points, spin-polarised, light settings) on 4 vCPUs (Intel Xeon), summing to 36 s.", "r²SCAN relaxation (4 atoms, 576 k-points, 6 steps): 15 s on 4 vCPUs (Intel Xeon).", "r²SCAN relaxation (4 atoms, 3,388 k-points, 5 steps): 11 s on 16 vCPUs (Intel Xeon).", "r²SCAN single point with band energies (4 atoms, 810 k-points, bands at 306 k-points): 11 s on 4 vCPUs (Intel Xeon).", "Together these used 7.9 vCPU-minutes."]}}